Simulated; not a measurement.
{"formula": "Pt2Al", "space_group": "Pmma", "property": "electric field gradients and quadrupole couplings", "method": {"name": "r²SCAN", "program": "dft", "known_error": "These runs use's own PAW data, which differ from the ground state's."}, "notes": ["The gradients are for atoms at rest. Vzz is the tensor's principal value of largest size. A coupling is the size of eQVzz/h, for the isotope's tabulated quadrupole moment Q (Stone, IAEA, INDC(NDS)-0833, 2021). A site's number counts its element's sites in the structure's order.", "Spin–orbit coupling is left out, which can move the gradients at and beside Pt. In our tests it moved some heavy elements' by next to nothing, and Bi's in Bi₂Se₃ by over half."], "caution": "Some of these results are doubtful; see the notes after them.", "values": {"sites": {"Pt1": {"Vzz_1e21_V_per_m2": 18.8, "asymmetry": 0.99}, "Pt2": {"Vzz_1e21_V_per_m2": -9.39, "asymmetry": 0.37, "Vzz_axis": "along b"}, "Pt3": {"Vzz_1e21_V_per_m2": -18.7, "asymmetry": 0.83, "Vzz_axis": "at 56° to its shortest bond (to Al)"}, "Pt4": {"Vzz_1e21_V_per_m2": 14.7, "asymmetry": 0.57, "Vzz_axis": "along b"}, "Pt5": {"Vzz_1e21_V_per_m2": -14.6, "asymmetry": 0.71, "Vzz_axis": "along b"}, "Al1": {"Vzz_1e21_V_per_m2": 2.66, "asymmetry": 0.21, "isotope": "27Al", "quadrupole_coupling_size_MHz": 9.41, "highest_NQR_line_MHz": 2.8}, "Al2": {"Vzz_1e21_V_per_m2": 1.09, "asymmetry": 0.31, "isotope": "27Al", "quadrupole_coupling_size_MHz": 3.86, "highest_NQR_line_MHz": 1.14}, "Al3": {"Vzz_1e21_V_per_m2": 0.85, "asymmetry": 0.54, "isotope": "27Al", "quadrupole_coupling_size_MHz": 3.0, "highest_NQR_line_MHz": 0.858}}}, "structure": {"cell": {"a": 16.36, "b": 3.924, "c": 5.462}, "sites": [["Pt", "2a", 0, 0, 0], ["Pt", "2f", 0.25, 0.5, 0.2269], ["Pt", "4i", 0.1564, 0, 0.4476], ["Pt", "4i", 0.1676, 0, 0.9437], ["Pt", "4j", 0.0692, 0.5, 0.702], ["Al", "2c", 0, 0, 0.5], ["Al", "2f", 0.25, 0.5, 0.7056], ["Al", "4j", 0.0913, 0.5, 0.1896]], "relaxed_in": "r²SCAN", "starting_structure": "a calculated one from the Materials Project"}, "ground_state": {"method": "r²SCAN", "program": "dft", "energy_above_hull_meV_per_atom": 0, "magnetic_order": "none"}, "notes_on_the_results": {"notes": ["By Löwdin's projections in the DFT code, Pt1's d orbitals hold 9.03 electrons, and dxy + dx²−y² − (dxz + dyz)/2 − dz² is −0.05, with z along the axis of Vzz; Pt3's d orbitals hold 9.03 electrons, and dxy + dx²−y² − (dxz + dyz)/2 − dz² is +0.02, with z along the axis of Vzz; Pt4's d orbitals hold 9.03 electrons, and dxy + dx²−y² − (dxz + dyz)/2 − dz² is −0.04, with z along the axis of Vzz. These counts move charge from anions to cations, so they compare only between sites with like neighbours, and to about 0.03 electron. A positive imbalance makes Vzz more positive, but uneven p orbitals, which aren't counted, often outweigh it.", "The gradient at Pt1, Pt2, Pt3, Pt4 and Pt5 is what is left of large parts that cancel.", "At Al1, Al2 and Al3, a coarser mesh of k-points may change the gradient by up to a quarter, or by 0.04 × 10²¹ V/m² where it is small.", "We haven't compared a gradient at Pt1, Pt2, Pt3, Pt4 and Pt5 with measurement, so the known error doesn't cover it.", "Where the asymmetry is near 1, Vzz's sign and axis say little."]}, "run_times": {"this_property": ["r²SCAN single point with electric field gradients (24 atoms, 540 k-points): 4.4 min on 4 vCPUs (Intel Xeon).", "r²SCAN single point with electric field gradients on a coarser k-mesh as a check (24 atoms, 252 k-points): 3.6 min on 4 vCPUs (Intel Xeon).", "r²SCAN single point (24 atoms, 252 k-points): 31 s on 16 vCPUs (AMD EPYC).", "Together these used 40 vCPU-minutes."]}}